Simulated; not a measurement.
{"formula": "BaCuO2", "space_group": "Cmcm", "property": "infrared spectrum", "method": {"name": "r²SCAN, from the harmonic vibrations at Γ and the Born charges, with those charges from Berry phases, and with the electronic permittivity in HSE06", "program": "dft", "known_error": "In our tests of r²SCAN on 200 measured infrared and Raman lines of 41 crystals, half of the frequencies were within 1.6% and nine in ten within 7%, soft ones worst, but no intensity was compared with a measurement; none of those tests was on a magnet."}, "notes": ["In our tests HSE06's electronic permittivity was 5% below the measured one in MnO, and 7 to 25% below PBEsol+U's in four oxides.", "By symmetry, the optical modes are 3Ag + 3B1g + B2g + 2B3g, seen in Raman spectra alone; 3B1u + 4B2u + 3B3u, seen in infrared spectra alone; and 2Au, seen in neither.", "Only a few kinds of bond are examined in naming a mode's motion, so it may also stretch others.", "The magnetic order has less symmetry than the atoms, and the modes are averaged over its domains, so any splitting that it causes is left out.", "The lines are at their harmonic, transverse frequencies. Stability away from Γ wasn't calculated. Intensities are areas, averaged over directions and for a mole of the formula as it's written. A relative one has the largest as 100, and is null where symmetry forbids the line. Brackets give the direction of the field that is absorbed. Only the main shares of the kinetic energy are given.", "The remaining notes are on the crystal's structure and ground state.", "r²SCAN can choose the wrong magnetic order, or give one to a crystal that really has none."], "caution": "Some of these results are doubtful; see the notes after them.", "values": {"infrared_active_lines": 10, "strongest_line_cm-1": 366, "its_intensity_km_per_mol": 578, "total_intensity_km_per_mol": 1801, "highest_polar_longitudinal_frequency_cm-1": 546, "lines": [{"frequency_cm-1": 47, "symmetry": "B1u (∥ c)", "relative_intensity": 18, "raman_active": false, "kinetic_energy": "Cu 41%, Ba 41%, O 18%"}, {"frequency_cm-1": 84, "symmetry": "B3g", "relative_intensity": null, "raman_active": true, "kinetic_energy": "Ba 100%"}, {"frequency_cm-1": 100, "symmetry": "B1g", "relative_intensity": null, "raman_active": true, "kinetic_energy": "Ba 98%"}, {"frequency_cm-1": 130, "symmetry": "B3u (∥ a)", "relative_intensity": 24, "raman_active": false, "kinetic_energy": "Ba 39%, Cu 39%, O 21%"}, {"frequency_cm-1": 131, "symmetry": "Ag", "relative_intensity": null, "raman_active": true, "kinetic_energy": "Ba 99%"}, {"frequency_cm-1": 144, "symmetry": "B2u (∥ b)", "relative_intensity": 20, "raman_active": false, "kinetic_energy": "Cu 49%, Ba 40%"}, {"frequency_cm-1": 155, "symmetry": "B1u (∥ c)", "relative_intensity": 0, "raman_active": false, "kinetic_energy": "Cu 95%"}, {"frequency_cm-1": 191, "symmetry": "Au", "relative_intensity": null, "raman_active": false, "kinetic_energy": "Cu 88%"}, {"frequency_cm-1": 215, "symmetry": "B1g", "relative_intensity": null, "raman_active": true, "kinetic_energy": "O 99%"}, {"frequency_cm-1": 226, "symmetry": "B2g", "relative_intensity": null, "raman_active": true, "kinetic_energy": "O 100%", "motion": "stretches Cu–O"}, {"frequency_cm-1": 273, "symmetry": "B3u (∥ a)", "relative_intensity": 4, "raman_active": false, "kinetic_energy": "O 98%"}, {"frequency_cm-1": 295, "symmetry": "B2u (∥ b)", "relative_intensity": 31, "raman_active": false, "kinetic_energy": "Cu 52%, O 47%"}, {"frequency_cm-1": 298, "symmetry": "B1g", "relative_intensity": null, "raman_active": true, "kinetic_energy": "O 99%", "motion": "stretches Cu–O"}, {"frequency_cm-1": 319, "symmetry": "Ag", "relative_intensity": null, "raman_active": true, "kinetic_energy": "O 99%"}, {"frequency_cm-1": 366, "symmetry": "B1u (∥ c)", "relative_intensity": 100, "raman_active": false, "kinetic_energy": "O 64%, Cu 36%", "motion": "stretches Cu–O"}, {"frequency_cm-1": 371, "symmetry": "B2u (∥ b)", "relative_intensity": 18, "raman_active": false, "kinetic_energy": "O 56%, Cu 44%"}, {"frequency_cm-1": 381, "symmetry": "Au", "relative_intensity": null, "raman_active": false, "kinetic_energy": "O 88%", "motion": "stretches Cu–O"}, {"frequency_cm-1": 421, "symmetry": "B3g", "relative_intensity": null, "raman_active": true, "kinetic_energy": "O 100%", "motion": "stretches Cu–O"}, {"frequency_cm-1": 438, "symmetry": "B3u (∥ a)", "relative_intensity": 84, "raman_active": false, "kinetic_energy": "O 67%, Cu 33%", "motion": "stretches Cu–O"}, {"frequency_cm-1": 518, "symmetry": "B2u (∥ b)", "relative_intensity": 13, "raman_active": false, "kinetic_energy": "O 73%, Cu 27%", "motion": "stretches Cu–O"}, {"frequency_cm-1": 536, "symmetry": "Ag", "relative_intensity": null, "raman_active": true, "kinetic_energy": "O 100%", "motion": "stretches Cu–O"}]}, "structure": {"cell": {"a": 5.884, "b": 9.268, "c": 4.752}, "sites": [["Ba", "4c", 0, 0.3487, 0.25], ["Cu", "4a", 0, 0, 0], ["O", "8g", 0.2247, 0.0891, 0.25]], "relaxed_in": "r²SCAN", "starting_structure": "a calculated one from the Alexandria database"}, "ground_state": {"method": "r²SCAN", "program": "dft", "energy_above_hull_meV_per_atom": 21, "magnetic_order": "antiferromagnetic"}, "notes_on_the_results": {"notes": ["The second strongest line, at 438 cm⁻¹, is 84% as strong as the strongest, so a small error could make them change places.", "The Born charges, as means over directions and each element's atoms, are 2.83 for Ba, 1.21 for Cu and −2.02 for O. A line's dipole needn't follow from the mean Born charges, since their principal values run from −0.04 to 2.27 for Cu.", "The remaining notes are on the crystal's structure and ground state.", "The crystal lies 21 meV per atom above another structure of this formula, one from the Materials Project in space group Cmcm too but with its atoms arranged differently.", "Without a U, the gap in r²SCAN of a compound with moments on an open d shell can be several times too narrow."]}, "run_times": {"this_property": ["r²SCAN finite-difference Γ-point phonons with their ground state, 2 runs (16 atoms, spin-polarised): 3.0 min (100 k-points) and 11 min (360 k-points) on 16 vCPUs (AMD EPYC).", "r²SCAN single point with Berry-phase polarisation, 16 runs (16 atoms, 224 k-points, spin-polarised): 14 to 62 s each on 16 vCPUs (AMD EPYC), summing to 12 min.", "HSE06 single point (16 atoms, 36 k-points, spin-polarised): 34 s on 16 vCPUs (AMD EPYC).", "HSE06 DFPT permittivity and Born charges with their ground state (16 atoms, 36 k-points, further k-points of its own for the field's response, spin-polarised): 5.1 min on 32 vCPUs (AMD EPYC).", "Together these used 9.8 vCPU-hours."]}}